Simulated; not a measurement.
{"formula": "Sc3AuGe3", "space_group": "C2/m", "property": "optical response and colour of a metal", "method": {"name": "r²SCAN", "program": "dft", "known_error": "In our tests on 21 metals, its reflectance near 633 nm missed the measured one by 4 percentage points in the median, but by 19 to 28 in copper, TiN and AuAl₂, and in an earlier test by 38 in VN."}, "notes": ["The spectrum is that of independent particles, without local fields or spin–orbit coupling. The free electrons' damping isn't calculated, but taken as 0.1 eV. The transitions between bands are smeared by 0.1 eV, and their lifetimes, which would smooth peaks and dips, are left out.", "A reflectance is a flat surface's at normal incidence, and the colour is that of its mirror reflection in daylight. They and ε are means over polarisations. The film is free-standing and has that mean ε, and the sunlight is AM1.5G. The sphere is far smaller than the wavelength, and a value for a range is a mean over photon energy.", "The lowest plasmon is taken as the first energy at which ε₁ rises through zero with an ε₂ under 2, or under 5 if that zero is sharp. The strongest peak of energy loss can lie far higher. Over 8 eV ε₁ often grazes zero, so the plasmon can be many eV wide, and another zero could have counted. Its energy hasn't been tested against measurement."], "values": {"unscreened_plasma_energy_of_free_electrons_eV": 2.26, "least_unscreened_plasma_energy_over_polarisations_eV": 1.96, "polarisation_of_plasmon_and_onset": "in the direction in which the crystal conducts best", "lowest_plasmon_eV": 15.42, "interband_onset_eV": null, "reflectance_percent": {"450 nm": 48, "550 nm": 49, "633 nm": 49, "650 nm": 49}, "permittivity_at_633_nm": {"ε1": 5.9, "ε2": 18}, "interband_ε2": {"0.5 eV": 63, "0.75 eV": 53, "1 eV": 26, "1.25 eV": 17, "1.5 eV": 16, "2 eV": 18, "3 eV": 15, "5 eV": 10}, "colour_CIELAB": {"L*": 75, "a*": 0, "b*": 1, "C*": 1}, "sunlight_absorbed_by_an_opaque_piece_percent": 48, "daylight_through_a_10_nm_film_percent": 25, "width_of_hyperbolic_range_eV": 0.0, "absorption_of_a_small_sphere_in_water_um2_per_um3": {"400 to 700 nm": 13, "700 to 1350 nm": 6.3}, "mean_interband_ε2_from_800_to_2500_nm": 33}, "structure": {"cell": {"a": 10.226, "b": 4.124, "c": 13.275, "beta": 109.15}, "sites": [["Sc", "4i", 0.0201, 0, 0.3724], ["Sc", "4i", 0.1037, 0, 0.9264], ["Sc", "4i", 0.2319, 0, 0.2201], ["Au", "4i", 0.2682, 0, 0.6164], ["Ge", "4i", 0.3744, 0, 0.4529], ["Ge", "4i", 0.3768, 0, 0.9254], ["Ge", "4i", 0.4939, 0, 0.7775]], "relaxed_in": "r²SCAN", "starting_structure": "a calculated one from the Alexandria database"}, "ground_state": {"method": "r²SCAN", "program": "dft", "energy_above_hull_meV_per_atom": 51, "magnetic_order": "none"}, "notes_on_the_results": {"notes": ["The free electrons' plasma energy is 2.26 eV (2.7 at 3° from c, 2.1 nearly perpendicular to the bc plane and 2.0 along b). The plasmon is given for light polarised in the direction in which the crystal conducts best. That polarisation's ε₁ first rises through zero at 1.33 eV, but with an ε₂ of 14 that is too damped to count as a plasmon. The lowest zero that is sharp, or has little loss, is the plasmon at 15.42 eV.", "For light polarised in the direction in which the crystal conducts best, the ε₂ of the transitions between bands is already over 1 at 0.3 eV, the lowest energy that is looked at, so no onset is given. A clear window, in which it stays under 1 just above the plasmon, is looked for only where the plasmon lies under 5 eV.", "At 633 nm, depending on the polarisation, the reflectance runs from 45 to 52%, a contrast of 8 points by the unrounded values.", "The absorption of a small sphere of it in water has no strong, clear peak between 0.5 and 5 eV, but rises to 50 μm² per μm³ by 5 eV. The sphere's plasmon needs ε₁ near −3.5 and a small ε₂.", "From 0.3 eV, the lowest energy that is looked at, to 1.35 eV, ε₁ is negative for one polarisation and positive for another, and that is the widest of several such stretches. But to count as hyperbolic it has to be larger in size than ε₂ in both, and no such range is 0.05 eV wide. Within that stretch it comes nearest at 0.62 eV, where ε is −38 + 73i at 9° from c and 34 + 67i nearly perpendicular to the bc plane."]}, "run_times": {"this_property": ["r²SCAN single point with independent-particle optics (14 atoms, 288 k-points, 144-point k-mesh for the optics, 202 bands, k·p interpolation between the k-points): 93 s on 16 vCPUs (Intel Xeon)."]}}